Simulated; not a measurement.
{"formula": "GaCrMoO6", "space_group": "P4_2nm", "property": "piezoelectric response", "method": {"name": "r²SCAN+U (U = 1 eV on Cr and 2.7 eV on Mo), from the Berry phases and stresses of strained cells, the Born charges and the vibrations at Γ, at 0 K, with those charges from Berry phases, and with the electronic permittivity in HSE06, in its magnetic order", "program": "dft", "known_error": "In our tests of r²SCAN on three crystals like wurtzite, d₃₃ was 2 to 20% from the measured one, and a soft crystal's coefficients, or those whose electrons' and atoms' parts largely cancel, can be much further off; none of those tests was on a magnet."}, "notes": ["Perturbation theory here doesn't take r²SCAN with spin, so the electronic permittivity, on which k² and g rest in part, is HSE06's. In our tests HSE06's electronic permittivity was 5% below the measured one in MnO, and 7 to 25% below PBEsol+U's in four oxides.", "The coefficients are the independent ones of one domain, in Voigt's notation, with x along a and y in the plane of a and b. e is for a held strain, and d for a free crystal. Both change sign in the inverted crystal.", "The remaining notes are on the crystal's structure and ground state.", "In our tests on oxides, the gap in r²SCAN with a U missed measured ones by 0.5 eV on average, and was about as often too wide as too narrow.", "r²SCAN+U can choose the wrong magnetic order, or give one to a crystal that really has none."], "caution": "Some of these results are doubtful; see the notes after them.", "values": {"largest_longitudinal_e_C_per_m2": 0.52, "largest_longitudinal_d_pC_per_N": 2.0, "largest_shear_d_pC_per_N": 4.7, "size_of_hydrostatic_d_pC_per_N": 1.1, "largest_longitudinal_g_mV_m_per_N": 8.5, "largest_thickness_coupling_k2_percent": 0.4, "largest_shear_thickness_coupling_k2_percent": 1.0, "largest_clamped_film_e31f_C_per_m2": 0.59, "largest_harvesting_figure_GPa": 1.5, "e_C_per_m2": {"e15": -0.52, "e31": -0.31, "e33": -0.03}, "d_pC_per_N": {"d15": -4.7, "d31": -0.8, "d33": 0.4}, "elastic_constants_GPa": {"C11": 287, "C12": 203, "C13": 148, "C33": 453, "C44": 111, "C66": 211}}, "structure": {"cell": {"a": 4.579, "c": 8.869}, "sites": [["Ga", "2a", 0, 0, 0], ["Cr", "2a", 0, 0, 0.3293], ["Mo", "2a", 0, 0, 0.6635], ["O", "4c", 0.1948, 0.1948, 0.8256], ["O", "4c", 0.1956, 0.1956, 0.5043], ["O", "4c", 0.2001, 0.2001, 0.1641]], "relaxed_in": "r²SCAN+U (U = 1 eV on Cr and 2.7 eV on Mo)", "starting_structure": "a calculated one from the Alexandria database"}, "ground_state": {"method": "r²SCAN+U", "program": "dft", "energy_above_hull_meV_per_atom": 45, "magnetic_order": "antiferromagnetic"}, "notes_on_the_results": {"notes": ["The longitudinal e is largest in size along any direction 54° from c, at −0.52 C/m². Of that, −0.13 comes from the electrons with the atoms held, and −0.39 from the atoms' shifts, to which the vibration at 625 cm⁻¹ (94% O, by kinetic energy) gives −0.23.", "A plate's most nearly longitudinal thickness vibration has a coupling k² of up to 0.4%, with the plate's normal along (x, y, z) = (0.87, 0.00, 0.50). Along it, the static permittivity with the cell held is 26.4, and the stiffness against stretching is 328 GPa. A shear thickness vibration's k² is up to 1.0%, with the normal along any direction normal to c. Its motion is along (x, y, z) = (0.00, 0.00, 1.00) if the normal lies along x, with an e of 0.52 C/m² in size and a stiffness at zero field of 111 GPa. The static permittivity along that normal is 25.8.", "In a film that its substrate holds in the plane, the transverse coefficient e₃₁,f, which is the charge on its faces for a stretch in the plane, is up to 0.59 C/m² in size, with the film's normal along (x, y, z) = (0.88, 0.00, 0.48). With that normal, e₃₁,f is +0.59 C/m² for a stretch along (x, y, z) = (−0.48, 0.00, 0.88), against +0.09 for one across that. Of the +0.59, +0.22 comes from the electrons with the atoms held, and +0.37 from the atoms' shifts, to which the vibration at 625 cm⁻¹ (94% O, by kinetic energy) gives +0.34. The harvesting figure e₃₁,f²/ε is up to 1.5 GPa, with the normal along (x, y, z) = (0.88, 0.00, 0.48), where the film's relative permittivity is 26.5.", "In size, the largest longitudinal d is 2.0 pC/N, along any direction 56° from c. The largest voltage coefficient g of a plate with electrodes on its faces, which is d over the free crystal's permittivity, both along its normal, is 8.5 mV m/N, along any direction 57° from c. The largest shear coefficient of any cut is 4.7 pC/N in size, with the field along any direction normal to c, and the shear in a plane that contains the field. The hydrostatic coefficient, which is the polarisation that an equal pressure on all sides gives, is 1.1 pC/N in size. For a field along the polar axis, in whichever sense gives the larger result, the least of the three principal strain coefficients is −0.4 pC/N. That is no further from zero than its error of 0.8 pC/N, so its sign isn't settled.", "For comparison, the crystal was relaxed again and calculated wholly in PBEsol, with a U of 2.8 eV on Cr and 4.38 eV on Mo. Its volume there is 0.2% smaller. Its gap on the k-mesh is then 1.28 eV. That gives a largest longitudinal e of 0.40 C/m² and d of 1.7 pC/N. That relaxation, and any run in PBEsol with phonons or Berry phases, count in this record's times, but not in its values."]}, "run_times": {"this_property": ["r²SCAN+U finite-difference Γ-point phonons with their ground state (36 atoms, 75 k-points, spin-polarised): 17 min on 16 vCPUs (Intel Xeon).", "r²SCAN+U single point with Berry-phase polarisation, 27 runs (36 atoms, spin-polarised): from 18 s (5×5×5 k-mesh) to 6.0 min (6×6×6 k-mesh) on 16 vCPUs, summing to 65 min.", "HSE06 single point (36 atoms, 32 k-points, spin-polarised): 2.4 min on 16 vCPUs (Intel Xeon).", "HSE06 DFPT permittivity and Born charges with their ground state (36 atoms, 32 k-points, further k-points of its own for the field's response, spin-polarised): 16 min on 32 vCPUs (Intel Xeon).", "PBEsol+U single point (36 atoms, 32 k-points, spin-polarised): 24 s on 4 vCPUs (Intel Xeon).", "PBEsol+U single point (36 atoms, 147 k-points, spin-polarised): 23 s on 16 vCPUs (Intel Xeon).", "PBEsol+U relaxation (36 atoms, 32 k-points, spin-polarised, 6 steps): 17 s on 16 vCPUs (Intel Xeon).", "PBEsol+U single point with band energies, 2 runs (36 atoms, 147 k-points, spin-polarised): 23 s (bands at 10 k-points) and 42 s (bands at 39 k-points) on 16 vCPUs.", "PBEsol+U DFPT Γ-point phonons, permittivity and Born charges with their ground state (36 atoms, 75 k-points, further k-points of its own for the field's response, spin-polarised): 11 min on 16 vCPUs (Intel Xeon).", "PBEsol+U single point with Berry-phase polarisation, 5 runs (36 atoms, 5×5×5 k-mesh, spin-polarised): 31 to 46 s each on 16 vCPUs (Intel Xeon), summing to 3.2 min.", "Together these used 35 vCPU-hours."]}}